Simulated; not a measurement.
{"formula": "Sr2BN2F", "space_group": "Pnma", "property": "point defect", "of": {"defect": "F on N's site", "site": ["N", "4c", 0.3173, 0.25, 0.7293]}, "method": {"name": "DD-RSH-CAM supercell at one k-point, with the atoms held where r²SCAN left them after a search in PBEsol, and corrected for its size", "program": "VASP 6.6.1, with our DFT code for the band gap and the permittivities, and pydefect 0.10.1 for the correction", "known_error": "This sort of defect wasn't checked systematically, but donors' levels deeper than 0.1 eV were 0.4 eV from measured ones on average, and anion vacancies' 0.2 eV."}, "notes": ["Charges from +2 to 0 were calculated, in a supercell of 72 atoms whose images lie 9.9 Å apart. There, at one mean-value k-point, away from Γ, VASP relaxed eleven defect structures with PBEsol, and then, with r²SCAN, the best at each charge that the defect held. A relaxation stops, often at its first step in the second functional, once it is predicted to gain under 4 meV more in the first or 8 meV in the second, and that gain is counted. One that runs out of steps may have up to 50 meV left. The size correction (after Kumagai and Oba) uses a static permittivity of 9.4 to 10.4 by axis. Of two sites it is on the one that is lowest at a charge of +2, by 0.62 eV in PBEsol. Its other charges were started only there, and on another site its levels may differ.", "Only the nearest neighbours are listed, so longer bonds may be left out.", "In our tests on seven alkali halides, DD-RSH-CAM's gap was within 0.45 eV of the measured one in five, and 0.8 and 1.3 eV too wide in the two fluorides. So this gap may be too wide, and levels may lie nearer one edge or both than is given.", "The remaining notes are on the crystal's structure and ground state.", "The gap in r²SCAN is typically 20 to 30% too narrow, by our tests."], "caution": "Some of these results are doubtful; see the notes after them.", "values": {"host_band_gap_eV": 5.01, "stable_charges": [2, 0], "further_charges_may_be_stable": true, "transition_levels": [{"charges": "+2/0", "above_valence_band_eV": 1.72, "below_conduction_band_eV": 3.29}]}, "structure": {"cell": {"a": 9.865, "b": 3.908, "c": 10.197}, "sites": [["Sr", "4c", 0.0262, 0.25, 0.1616], ["Sr", "4c", 0.1767, 0.25, 0.5201], ["B", "4c", 0.2289, 0.25, 0.8276], ["N", "4c", 0.1472, 0.25, 0.9337], ["N", "4c", 0.3173, 0.25, 0.7293], ["F", "4c", 0.4538, 0.25, 0.1005]], "relaxed_in": "r²SCAN", "starting_structure": "a measured one from the Crystallography Open Database"}, "ground_state": {"method": "r²SCAN", "program": "our DFT code", "energy_above_hull_meV_per_atom": 0, "magnetic_order": "none"}, "notes_on_the_results": {"notes": ["VASP then ran DD-RSH-CAM on three of the defect's structures and on the perfect cell, with the atoms held. Those are the states that were stable in r²SCAN or might become so, and the hybrid hasn't tested any other charge. The valence-band top is the perfect cell's highest level, moved by r²SCAN's step from its k-point to the true top, and the gap of 5.0 eV is DD-RSH-CAM's by our DFT code. DD-RSH-CAM's share of exact exchange falls from 100% at short range to 30% at long range, which is the inverse of the crystal's electronic permittivity, and is half way between at 0.4 Å.", "As the Fermi level rises through the gap, the defect's charge goes from +2 to 0. (+2/0) lies 1.72 eV above the valence-band top and 3.29 eV below the conduction-band bottom. It takes more than one electron at once (negative U), and there the charge +1 lies 0.26 eV higher. No negative state was found to be stable in the gap.", "Counting from the valence-band top, the study from r²SCAN's energies, in HSE06's gap of 3.7 eV, has (+2/0) at 0.83 eV. That puts (+2/0) 2.91 eV below HSE06's conduction-band bottom.", "At a charge of +2, it has 1 B at 1.33 Å, where N had 1 B at 1.33 Å, and lies 0.3 Å off the site. At a charge of 0, it has 3 Sr at 2.35 to 2.45 Å and 1 B at 2.61 Å, where N had 1 B at 1.33 Å and 1 Sr at 2.54 Å, and lies 0.7 Å off the site, and one B atom has moved 0.7 Å away from the defect's site.", "At a charge of +2, DD-RSH-CAM leaves a force of 0.9 eV/Å, net of any in the perfect cell, on an atom, so that state might gain up to some tenths of an eV by relaxing.", "No run was made at a negative charge, since the search stops where PBEsol shows no level of the defect's own for more electrons, so such a state isn't ruled out."]}, "run_times": {"this_property": ["Our DFT code, r²SCAN DFPT permittivity and Born charges with their ground state (24 atoms, 24 k-points, further k-points of its own for the field's response): 21 s on 16 vCPUs (AMD EPYC).", "Our DFT code, RPA@r²SCAN dielectric matrix at one q-point with its ground state (24 atoms, 2 k-points, 1,640 empty bands, 150 eV screening cutoff): 60 s on 16 vCPUs (AMD EPYC).", "Our DFT code, DD-RSH-CAM single point (24 atoms, 12 k-points): 61 s on 16 vCPUs (AMD EPYC).", "Our DFT code, r²SCAN single point (24 atoms, 24 k-points): 14 s on 4 vCPUs (AMD EPYC).", "Our DFT code, HSE06 single point (24 atoms, 12 k-points): 58 s on 16 vCPUs (AMD EPYC).", "Our DFT code, r²SCAN single point with band energies (24 atoms, 48 k-points, bands at 4 k-points): 24 s on 4 vCPUs (AMD EPYC).", "Our DFT code, r²SCAN DFPT Γ-point phonons, permittivity and Born charges with their ground state (24 atoms, 24 k-points, further k-points of its own for the field's response): 51 s on 16 vCPUs (AMD EPYC).", "pydefect, finite-size charge corrections, 11 runs: 2 to 3 s each on 4 vCPUs (AMD EPYC), summing to 26 s.", "Its runs, timed or not, include those on the perfect crystal, and the semilocal search for the defect's structures."]}}